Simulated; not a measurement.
{"material": "amorphous SiO₂/largely crystalline HfO₂ with an oxide layer of 50% Ta and 50% V", "family": "dipole layers between amorphous silica and largely crystalline hafnia", "design": {"dopant": "Ta", "codopant": "V", "share": 50}, "added_cations_1e14_per_cm2": {"Ta": 3.63, "V": 3.63}, "method": "Learned potentials made this structure. NEP89 quenched the two films, and PET-MAD relaxed them, and then, with every mass set to 25 u, melted the middle of the stack at 5000 K, held it at 3200 K for 4.5 ps, cooled it to 1400 K in 9 ps and then to 100 K, and relaxed it. r²SCAN at 500 eV (PAW, Γ point, dipole correction) then relaxed it for up to 12 steps, towards 0.12 eV/Å. Atoms tagged 0 stayed where the potentials put them, and those tagged 2 moved as one body. The undoped stacks' and crystalline oxides' values were calculated beforehand in the DFT code, with the same PAW files. A threshold shift is the vacuum step of a blank, which is the same stack with a layer of HfO₂, less this stack's.", "check_against_measurements": "This method missed its check: for six elements, differences between mean shifts were 0.32 V off, where 0.25 was allowed and predicting no change gives 0.44. That supports a large change's direction, and not its size. The other quantities are unchecked. No measured shift was compared for V.", "limits": "There is no silicon channel, gate metal or fixed charge, and the layer was put at the interface by hand. The potentials have no explicit long-range electrostatics. PET-MAD's energies favour large dipoles more than r²SCAN's do, so it probably exaggerates differences between layers. The slab's free faces can set its gap. The melt's height is fixed by an assumed volume for each oxide, which the added thickness mostly repeats.", "note": "This is one small glass. Its step scatters from glass to glass by 0.6 to 1.2 V, depending on the layer, so only the mean of many is a prediction. A state's shares are as the DFT code divides it among the atoms, and another division would give other shares.", "zero_of_the_shifts": "The blank only adds HfO₂ to HfO₂, which should shift nothing, yet its vacuum step lies 0.26 ± 0.05 V from that of the stack with no layer, for an unknown cause. So the zero of these shifts is unsure by about that much, and those from the blank were mostly more negative than the measured ones.", "threshold_shift_of_all_cells_V": {"mean": -0.324, "standard_error": 0.056, "cells": 124, "mean_from_the_stack_with_no_layer": -0.07}, "r2SCAN": {"vacuum_step_hafnia_less_silica_eV": -0.51, "slab_gap_eV": 2.153, "highest_filled_state_shares": {"Si": 0.0, "O": 0.96, "Hf": 0.04, "Ta": 0.0, "V": 0.0}, "lowest_empty_state_shares": {"Si": 0.0, "O": 0.27, "Hf": 0.03, "Ta": 0.02, "V": 0.69}, "threshold_shift_V": -0.886, "largest_force_left_eV_per_angstrom": 0.116, "dopants": {"Ta": {"effective_coordination_number": 4.66, "oxygen_bond_angstrom": 1.913, "share_of_its_oxygens_on_Si": 0.25, "share_of_its_oxygens_on_Hf": 0.56}, "V": {"effective_coordination_number": 3.81, "oxygen_bond_angstrom": 1.705, "share_of_its_oxygens_on_Si": 0.12, "share_of_its_oxygens_on_Hf": 0.75}}, "Si_O_Si_bridges": 45, "oxygens_on_one_Si": 6, "O_O_bonds": 0}, "structure_from_the_learned_potentials": {"cell_angstrom": [10.5, 10.5, 30.0], "elements": "Si O O Si O O O O O O O O O O Si O O O O Si O Si O Si O O O Si O O Si O Si Si O O O O O Si O O Si Si Si Si Si O O O O O O Si Si O O O Si Si Si Si O O O O O O Si Si O O O O Hf O O Hf Hf O O Hf O O O O O Hf Hf O O Hf Hf O O Hf O O O O O Hf O O O Hf Hf Hf O O Hf O O O Hf O O O O O O O O Hf O Hf Hf Hf Hf O O O O O O O O Hf Hf Hf Hf O O O O O O Ta O V O O O O O V O O O O O O O O V O Ta O Ta O V Ta", "tags": "1001111100110100100000001010110110011001000101000001100100111100111110012212212222211111122211212111212122211212122211221122112121112212122211111111111111111111111111111111", "positions_angstrom": [[5.957, 5.685, 9.976], [6.033, 1.217, 6.4], [3.886, 8.082, 8.716], [10.122, 6.813, 13.148], [0.988, 1.664, 11.977], [0.241, 7.759, 12.036], [10.179, 0.482, 9.857], [6.716, 7.161, 10.396], [4.447, 2.524, 8.127], [1.002, 2.716, 5.364], [1.543, 3.984, 11.331], [7.484, 1.647, 10.935], [8.086, 0.843, 8.086], [1.554, 7.749, 9.868], [3.244, 1.565, 8.657], [6.092, 9.52, 7.933], [10.228, 5.31, 12.662], [9.304, 9.105, 8.135], [6.905, 5.936, 6.129], [1.547, 9.244, 5.967], [5.449, 5.414, 8.379], [9.769, 4.477, 8.596], [0.288, 3.91, 7.496], [2.596, 6.413, 6.09], [6.988, 9.584, 12.276], [10.462, 9.365, 5.688], [7.978, 9.536, 10.105], [6.982, 0.121, 7.103], [0.565, 6.907, 14.44], [6.889, 4.392, 10.448], [2.14, 1.703, 5.978], [9.242, 3.386, 11.532], [4.112, 6.428, 12.365], [4.805, 9.402, 8.904], [7.857, 9.764, 6.034], [8.788, 3.238, 9.062], [3.052, 7.65, 12.054], [8.753, 5.523, 7.906], [1.642, 5.239, 5.492], [2.275, 2.56, 11.589], [5.622, 3.816, 6.228], [9.032, 7.354, 6.072], [8.516, 5.862, 6.342], [7.806, 0.551, 12.177], [4.952, 2.414, 6.576], [0.245, 0.37, 11.4], [9.152, 8.893, 6.5], [4.192, 6.049, 6.071], [2.104, 0.169, 5.426], [2.278, 7.878, 5.385], [9.487, 4.816, 5.481], [2.919, 1.987, 10.197], [1.486, 9.815, 11.454], [5.515, 5.344, 6.744], [2.284, 7.912, 8.468], [5.316, 9.389, 10.42], [2.138, 6.531, 7.645], [2.01, 1.713, 7.614], [8.919, 10.334, 9.074], [1.656, 8.214, 11.404], [10.488, 4.422, 11.365], [8.009, 3.154, 10.488], [3.814, 0.082, 8.494], [1.738, 9.137, 7.571], [10.347, 5.176, 9.928], [9.396, 0.18, 12.286], [4.643, 5.759, 10.969], [3.274, 2.726, 12.87], [6.762, 8.778, 10.83], [0.465, 4.179, 5.906], [3.65, 2.209, 5.629], [5.485, 6.779, 13.277], [7.183, 10.082, 24.57], [1.935, 3.071, 24.587], [6.385, 8.374, 20.199], [1.935, 10.076, 24.575], [4.378, 6.568, 24.636], [2.897, 8.491, 20.772], [5.808, 3.071, 23.096], [9.622, 3.075, 24.633], [7.182, 3.078, 24.563], [0.562, 10.076, 23.104], [9.624, 6.578, 24.627], [0.262, 2.99, 20.848], [0.808, 9.737, 14.801], [6.431, 10.277, 20.708], [0.449, 1.666, 15.946], [4.646, 0.921, 17.217], [6.687, 4.819, 20.341], [1.935, 6.578, 24.586], [4.379, 3.066, 24.631], [0.564, 3.077, 23.112], [2.708, 4.891, 20.457], [8.038, 3.023, 20.064], [9.948, 4.826, 22.818], [3.573, 7.917, 17.626], [1.971, 8.324, 22.624], [7.324, 8.221, 18.52], [5.32, 1.42, 15.323], [1.126, 10.131, 20.971], [7.219, 8.325, 22.619], [7.965, 9.087, 16.926], [9.946, 8.327, 22.812], [9.814, 8.315, 19.662], [1.974, 4.828, 22.631], [8.477, 8.326, 24.201], [3.227, 1.318, 24.209], [6.248, 1.609, 19.851], [3.734, 10.128, 21.331], [7.221, 4.834, 22.614], [2.709, 1.184, 20.586], [4.378, 10.068, 24.634], [9.33, 0.797, 19.64], [9.624, 10.076, 24.626], [8.474, 1.326, 24.198], [7.218, 1.327, 22.612], [4.384, 0.959, 19.277], [6.076, 6.579, 21.014], [9.947, 1.329, 22.814], [4.691, 1.319, 22.812], [9.865, 3.242, 18.11], [7.478, 5.478, 15.59], [4.696, 4.822, 22.821], [3.227, 8.318, 24.209], [5.796, 3.08, 21.012], [4.385, 4.278, 17.641], [8.474, 4.826, 24.201], [0.412, 9.982, 19.126], [5.809, 10.072, 23.101], [1.422, 1.348, 18.774], [3.319, 2.415, 17.06], [3.376, 6.605, 21.032], [1.971, 1.331, 22.624], [4.695, 8.32, 22.818], [4.017, 9.598, 16.772], [7.184, 6.577, 24.58], [6.659, 8.31, 15.516], [0.565, 6.577, 23.109], [5.814, 6.572, 23.106], [3.23, 4.819, 24.214], [1.401, 2.934, 17.242], [8.572, 10.457, 15.227], [1.762, 7.198, 16.966], [4.715, 4.83, 19.51], [4.589, 8.3, 19.374], [9.947, 9.883, 17.288], [2.03, 3.856, 15.326], [8.521, 4.448, 17.025], [7.367, 1.416, 13.483], [9.887, 6.61, 19.731], [10.212, 4.748, 16.035], [2.089, 8.81, 18.926], [6.809, 0.306, 17.095], [9.818, 5.961, 18.091], [9.174, 7.647, 16.168], [9.614, 2.466, 19.741], [5.79, 2.638, 18.06], [4.636, 4.042, 15.243], [3.106, 3.038, 20.914], [0.798, 6.168, 20.632], [3.258, 5.431, 13.308], [8.527, 7.145, 13.421], [2.35, 4.427, 18.379], [7.306, 4.901, 18.334], [3.318, 3.94, 14.256], [4.437, 6.204, 17.085], [6.988, 6.874, 14.466], [8.563, 5.952, 20.462], [7.135, 1.363, 15.36], [7.923, 2.885, 16.112], [10.322, 0.111, 15.677], [0.202, 6.597, 16.255]]}, "structure_after_r2SCAN": {"cell_angstrom": [10.5, 10.5, 30.0], "elements": "Si O O Si O O O O O O O O O O Si O O O O Si O Si O Si O O O Si O O Si O Si Si O O O O O Si O O Si Si Si Si Si O O O O O O Si Si O O O Si Si Si Si O O O O O O Si Si O O O O Hf O O Hf Hf O O Hf O O O O O Hf Hf O O Hf Hf O O Hf O O O O O Hf O O O Hf Hf Hf O O Hf O O O Hf O O O O O O O O Hf O Hf Hf Hf Hf O O O O O O O O Hf Hf Hf Hf O O O O O O Ta O V O O O O O V O O O O O O O O V O Ta O Ta O V Ta", "tags": "1001111100110100100000001010110110011001000101000001100100111100111110012212212222211111122211212111212122211212122211221122112121112212122211111111111111111111111111111111", "positions_angstrom": [[5.926, 5.665, 9.973], [6.033, 1.217, 6.4], [3.886, 8.082, 8.716], [10.001, 6.715, 13.104], [0.935, 1.626, 11.996], [0.248, 7.586, 12.017], [10.124, 0.466, 9.903], [6.683, 7.134, 10.384], [4.447, 2.524, 8.127], [1.002, 2.716, 5.364], [1.485, 3.919, 11.271], [7.404, 1.624, 10.86], [8.086, 0.843, 8.086], [1.526, 7.793, 9.853], [3.244, 1.565, 8.657], [6.092, 9.52, 7.933], [10.186, 5.192, 12.689], [9.304, 9.105, 8.135], [6.905, 5.936, 6.129], [1.547, 9.244, 5.967], [5.449, 5.414, 8.379], [9.769, 4.477, 8.596], [0.288, 3.91, 7.496], [2.596, 6.413, 6.09], [6.943, 9.545, 12.263], [10.462, 9.365, 5.688], [7.958, 9.495, 10.098], [6.982, 0.121, 7.103], [0.264, 6.813, 14.513], [6.854, 4.368, 10.433], [2.14, 1.703, 5.978], [9.191, 3.318, 11.493], [4.07, 6.414, 12.32], [4.805, 9.402, 8.904], [7.857, 9.764, 6.034], [8.768, 3.237, 9.028], [3.037, 7.66, 12.014], [8.753, 5.523, 7.906], [1.642, 5.239, 5.492], [2.213, 2.507, 11.572], [5.622, 3.816, 6.228], [9.032, 7.354, 6.072], [8.516, 5.862, 6.342], [7.65, 0.57, 12.155], [4.952, 2.414, 6.576], [0.134, 0.352, 11.462], [9.152, 8.893, 6.5], [4.192, 6.049, 6.071], [2.104, 0.169, 5.426], [2.278, 7.878, 5.385], [9.487, 4.816, 5.481], [2.894, 1.936, 10.2], [1.33, 9.756, 11.56], [5.515, 5.344, 6.744], [2.284, 7.912, 8.468], [5.31, 9.381, 10.415], [2.138, 6.531, 7.645], [2.01, 1.713, 7.614], [8.891, 10.318, 9.083], [1.608, 8.179, 11.41], [10.434, 4.359, 11.359], [7.962, 3.126, 10.439], [3.814, 0.082, 8.494], [1.738, 9.137, 7.571], [10.298, 5.166, 9.948], [9.256, 0.276, 12.331], [4.589, 5.727, 10.926], [3.186, 2.705, 12.862], [6.743, 8.74, 10.827], [0.465, 4.179, 5.906], [3.65, 2.209, 5.629], [5.447, 6.763, 13.179], [6.327, 9.999, 24.396], [1.079, 2.988, 24.413], [5.806, 8.204, 20.107], [1.079, 9.992, 24.401], [3.523, 6.485, 24.462], [2.172, 8.451, 20.656], [4.952, 2.988, 22.921], [8.767, 2.992, 24.459], [6.327, 2.995, 24.389], [-0.294, 9.993, 22.929], [8.768, 6.495, 24.453], [-0.425, 2.931, 20.708], [0.273, 9.642, 14.598], [5.721, 10.119, 20.543], [-0.116, 1.585, 15.746], [4.016, 0.9, 17.073], [5.877, 4.748, 20.215], [1.079, 6.495, 24.411], [3.523, 2.982, 24.457], [-0.291, 2.994, 22.938], [1.891, 4.769, 20.309], [7.362, 2.968, 19.988], [9.092, 4.742, 22.644], [2.978, 7.902, 17.58], [1.115, 8.24, 22.449], [6.659, 8.183, 18.352], [4.766, 1.315, 15.163], [0.402, 10.046, 20.802], [6.364, 8.242, 22.444], [7.413, 9.037, 16.816], [9.09, 8.244, 22.638], [9.176, 8.329, 19.386], [1.118, 4.745, 22.456], [7.622, 8.243, 24.026], [2.371, 1.235, 24.034], [5.571, 1.482, 19.757], [3.026, 10.063, 21.233], [6.365, 4.75, 22.44], [2.029, 1.131, 20.471], [3.522, 9.985, 24.46], [8.621, 0.715, 19.446], [8.768, 9.993, 24.452], [7.618, 1.243, 24.023], [6.362, 1.243, 22.438], [3.693, 0.895, 19.154], [5.154, 6.46, 20.875], [9.091, 1.246, 22.639], [3.835, 1.236, 22.638], [9.176, 3.154, 18.019], [7.118, 5.398, 15.458], [3.841, 4.739, 22.646], [2.371, 8.235, 24.035], [5.057, 2.98, 20.852], [3.695, 4.213, 17.507], [7.619, 4.742, 24.026], [-0.186, 10.026, 18.923], [4.953, 9.988, 22.927], [0.743, 1.359, 18.647], [2.645, 2.34, 16.902], [2.485, 6.514, 20.786], [1.115, 1.247, 22.45], [3.839, 8.236, 22.644], [3.453, 9.539, 16.668], [6.328, 6.494, 24.405], [6.185, 8.301, 15.382], [-0.291, 6.493, 22.934], [4.958, 6.489, 22.932], [2.374, 4.736, 24.04], [0.718, 2.935, 17.036], [8.028, 10.37, 15.059], [1.069, 7.116, 17.111], [3.976, 4.699, 19.385], [3.954, 8.216, 19.311], [9.445, 9.752, 17.061], [1.685, 3.898, 15.122], [7.883, 4.363, 16.957], [7.0, 1.427, 13.369], [9.036, 6.662, 19.568], [9.834, 4.583, 16.107], [1.508, 8.906, 18.781], [6.281, 0.238, 16.937], [8.964, 5.948, 17.942], [8.561, 7.54, 15.861], [8.906, 2.382, 19.622], [5.158, 2.491, 17.952], [4.299, 3.963, 15.31], [2.401, 2.972, 20.842], [-0.157, 6.083, 20.506], [3.189, 5.424, 13.248], [8.41, 7.079, 13.224], [1.627, 4.342, 18.24], [6.594, 4.75, 18.193], [3.073, 3.936, 14.203], [3.708, 6.133, 17.01], [6.916, 6.931, 14.411], [7.569, 6.289, 20.283], [6.58, 1.287, 15.231], [7.323, 2.813, 16.008], [9.771, 0.019, 15.458], [-0.364, 6.481, 16.24]]}, "run_times": ["melt and quench of 2 cells with the learned potential PET-MAD, 64 runs (172 atoms): 1,992 to 7,139 s each on 4 vCPUs (AMD EPYC, Intel Xeon).", "r²SCAN relaxation, 128 runs (172 atoms): 123 to 1,000 s each on 16 vCPUs (AMD EPYC, Intel Xeon).", "HSE06 single point, 4 runs (172 atoms): 624 to 1,039 s each on 16 vCPUs (AMD EPYC, Intel Xeon)."]}